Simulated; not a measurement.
{"formula": "CsK2PtO2", "space_group": "Pnnm", "property": "refractive index and optical absorption", "method": {"name": "r²SCAN+rVV10 by independent particles, moved to HSE06's gap, without excitons, local fields, phonons or spin–orbit coupling", "program": "dft", "known_error": "We have no test on magnets, and in our tests on 54 other crystals with direct gaps over 1.2 eV, it missed the refractive index measured below the gap by 3% on average."}, "notes": ["Spin–orbit coupling, which is left out, may change the gap and this spectrum.", "The onsets share the error of HSE06's gap. In our one test on a magnet of a 4d or 5d metal HSE06's gap was about 2 eV wider than the measured one, and in 44 magnetic insulators of 3d metals it missed by 0.7 eV on average.", "The remaining notes are on the crystal's structure and ground state.", "Without a U, the gap in r²SCAN+rVV10 of a compound with moments on an open d shell can be several times too narrow.", "The magnetic orders were compared without spin–orbit coupling, which is strong on Pt, and can change which is lowest.", "r²SCAN+rVV10 can choose the wrong magnetic order, or give one to a crystal that really has none."], "caution": "Some of these results are doubtful; see the notes after them.", "structure": {"cell": {"a": 6, "b": 10.137, "c": 4.652}, "sites": [["Cs", "2a", 0, 0, 0], ["K", "4g", 0.4215, 0.2264, 0], ["Pt", "2c", 0, 0.5, 0], ["O", "4g", 0.2264, 0.636, 0]], "relaxed_in": "r²SCAN+rVV10", "starting_structure": "a calculated one from the Open Quantum Materials Database"}, "values": {"refractive_index_at_long_wavelengths": 1.95, "electronic_permittivity": 3.79, "refractive_index_at_589_nm": 1.93, "refractive_index_at_589_nm_by_polarisation": {"along a": 1.92, "along b": 2.01, "along c": 1.86}, "birefringence_at_long_wavelengths": 0.094, "birefringence_at_589_nm": 0.145, "abbe_number": null, "onset_of_direct_absorption_at_1_per_μm_eV": 1.7, "onset_above_band_gap_eV": 0.05, "onset_of_direct_absorption_at_10_per_μm_eV": 1.85, "direct_absorption_at_589_nm_per_μm": 0, "efficiency_of_an_ideal_solar_cell_0.5_μm_thick_by_direct_absorption_percent": 9.6}, "ground_state": {"method": "r²SCAN+rVV10", "program": "dft", "energy_above_hull_meV_per_atom": 2, "magnetic_order": "ferromagnetic", "kind_of_order_is_decided_in_this_method": false}, "notes_on_the_results": {"notes": ["Every transition is moved up by 1.35 eV, which makes the least direct gap 1.69 eV, as in HSE06. The band gap in HSE06 is 1.65 eV, and without phonons nothing is absorbed between the two.", "The transition across r²SCAN+rVV10's least direct gap, at Γ, is forbidden or nearly so: its Kane energy 2|p|²/m is under 0.01 eV. The first transition at that point whose mean Kane energy is 1 eV or more lies 2.46 eV higher.", "Some polarisation reaches 1 per μm at 1.69 eV, and at 1.79 eV all of them do, a spread of 0.10 eV. By axis, it is first reached at 1.70 eV along a, 1.79 eV along b and 1.69 eV along c.", "Up to 9 eV, the mean ε₂, smoothed by 0.1 eV, has peaks of 0.90 at 1.8 eV, 4.9 at 4.3 eV and 4.4 at 5.9 eV.", "The mean index rises by 0.4050 from 656 to 486 nm, for an Abbe number of 2.3, which doesn't count, since the crystal absorbs at or near those wavelengths.", "Sunlight (AM1.5G) offers 23.9 mA/cm² above the band gap of 1.65 eV, of which a film 500 nm thick on a mirror, with no reflection at its front, absorbs 7.9. With only the radiative loss of a perfect absorber with that gap, a film's efficiency would be 9.6%. That is as uncertain as the absorption near the edge.", "The shift exceeds the gap that it corrects, so the strength of the absorption near the edge is uncertain. Where that absorption is strong, the index is uncertain too, even at long wavelengths. In a magnet one shift for all transitions is crude, and those within an ion's own shell, which colour many such crystals, are missing. If p, d or f levels of Pt form a band edge, spin–orbit coupling mixes them, which can brighten a weak or forbidden transition, though not one that parity forbids, and can shrink the spread between polarisations.", "HSE06 can hold up moments and open a false gap in a compound of a 4d or 5d metal that is really a metal, as many ruthenates and molybdates are.", "The remaining notes are on the crystal's structure and ground state.", "The magnetic order is undecided, since the lowest states are too close to rank with confidence."]}, "run_times": {"this_property": ["HSE06 single point with band energies (12 atoms, 30 k-points, bands at 8 k-points, spin-polarised): 41 s on 16 vCPUs (Intel Xeon).", "r²SCAN+rVV10 single point with independent-particle optics (12 atoms, 140 k-points, 70-point k-mesh for the optics, 121 bands, k·p interpolation between the k-points, spin-polarised): 32 s on 16 vCPUs (Intel Xeon).", "r²SCAN+rVV10 single point with independent-particle optics (12 atoms, 140 k-points, 1 k-point for the optics, 26 empty bands, spin-polarised): 51 s on 16 vCPUs (Intel Xeon).", "Together these used 33 vCPU-minutes."]}}